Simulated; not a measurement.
{"formula": "KMoOCl4", "space_group": "P2_1/c", "property": "orbital make-up of the electronic states", "method": {"name": "r²SCAN+U+rVV10 (U = 2.7 eV on Mo), with Löwdin's projections of the states", "program": "our DFT code", "known_error": "In our tests on eleven compounds of Cr to Ni, VASP's U, which acts on other orbitals than our DFT code's, gave the d states 1 to 9 points more of the valence edge, in one made the lowest empty state another band's, and moved the d states' centre up by up to 0.4 eV and the anion's p down by up to 0.6 in the five where those were compared, while another choice of orbitals often changes a share by 10 to 60% of itself."}, "notes": ["Our DFT code projects the states on free atoms' orbitals, made orthogonal by Löwdin's method, and our own script averages over energy, so counts and shares are approximate.", "A shell's centre is the mean energy of the middle 80% of its filled states, over all its element's atoms, and its marks are the means around their 10% and 90% points. Its count includes its share of the bonds, so a formally empty shell has one too.", "What a shell has below the lowest energy that is counted, as in the 2s bands of N, O and F, is left out, so its count can be short.", "Energies are from the valence-band top, and states are counted down to −12 eV, or −17 for K 3p. A shell may have gaps between its marks, so its centre is a mean and needn't be a level. Weight in a distant band can pull a mark far out, and the centre too.", "The U lowers the filled states of the shell that it acts on and raises the empty ones, so these figures depend on its size.", "The shares of the highest filled and the lowest empty state are means over any states that are degenerate with them. Those within 0.3 eV can differ, since a flatter band nearby can outweigh that state.", "The rest of the states lies in shells that aren't named, such as most elements' outer s, or in no orbital, as between the atoms. Most metals' empty p shells aren't projected on, so their neighbours' counts and shares take in part of that weight.", "The remaining notes are on the crystal's structure and ground state.", "r²SCAN+U+rVV10 can choose the wrong magnetic order, or give one to a crystal that really has none.", "A U can give moments to a compound with one d electron that really has none, as it does the metal SrVO₃, and VO₂, whose ions really pair."], "caution": "The crystal's structure or ground state is in some doubt; see the notes after the results.", "structure": {"cell": {"a": 6.546, "b": 9.015, "c": 22.897, "beta": 92.59}, "sites": [["K", "4e", 0.1747, 0.2147, 0.034], ["K", "4e", 0.2469, 0.0098, 0.2643], ["Mo", "4e", 0.222, 0.6079, 0.1193], ["Mo", "4e", 0.286, 0.0197, 0.863], ["O", "4e", -0.0012, 0.5349, 0.135], ["O", "4e", 0.5071, 0.543, 0.3407], ["Cl", "4e", 0.0486, 0.672, 0.339], ["Cl", "4e", 0.1158, 0.6422, 0.5953], ["Cl", "4e", 0.1615, 0.1477, 0.7788], ["Cl", "4e", 0.2387, 0.5665, 0.0179], ["Cl", "4e", 0.2849, 0.5744, 0.4596], ["Cl", "4e", 0.3431, 0.6939, 0.2122], ["Cl", "4e", 0.3776, 0.2535, 0.9072], ["Cl", "4e", 0.4406, 0.1008, 0.6328]], "relaxed_in": "r²SCAN+U+rVV10 (U = 2.7 eV on Mo)", "starting_structure": "a calculated one from the Materials Project"}, "values": {"filled_shells": {"K 3p": {"electrons_per_atom": 6.0, "centre_eV": -11.63, "lower_mark_eV": -11.8, "upper_mark_eV": -11.5}, "Mo 4d": {"electrons_per_atom": 3.8, "centre_eV": -3.82, "lower_mark_eV": -4.7, "upper_mark_eV": -1.0}, "O 2p": {"electrons_per_atom": 4.4, "centre_eV": -3.95, "lower_mark_eV": -4.7, "upper_mark_eV": -1.9}, "Cl 3p": {"electrons_per_atom": 5.4, "centre_eV": -1.86, "lower_mark_eV": -3.8, "upper_mark_eV": -0.6}}, "shares_within_0.3_eV_of_the_valence_band_top_percent": {"Cl 3p": 60, "Mo 4d": 37, "the rest": 3}, "shares_within_0.3_eV_of_the_conduction_band_bottom_percent": {"Mo 4d": 58, "O 2p": 26, "Cl 3p": 12, "the rest": 5}, "shares_of_the_highest_filled_state_percent": {"Cl 3p": 60, "Mo 4d": 37, "the rest": 2}, "shares_of_the_lowest_empty_state_percent": {"Mo 4d": 58, "O 2p": 26, "Cl 3p": 10, "the rest": 5}}, "ground_state": {"method": "r²SCAN+U+rVV10", "program": "our DFT code", "energy_above_hull_meV_per_atom": 0, "magnetic_order": "antiferromagnetic", "kind_of_order_is_decided_in_this_method": false}, "notes_on_the_results": {"notes": ["The highest energy at which K 3p holds most of the states is −11.40 eV, and the next band begins 6.55 eV above that.", "The remaining notes are on the crystal's structure and ground state.", "The magnetic order is undecided, since the lowest states are too close to rank with confidence.", "The gap depends on the order: in r²SCAN+U+rVV10 and on the same k-points, another state, with a net moment of 0.5 μB per formula unit, has a gap that is 0.08 eV narrower.", "The electrons with a U may settle in several states, and this is the lowest that a search found in this cell.", "The gap in r²SCAN+U+rVV10 may be too narrow, but a U on Mo or W can also open a gap in a crystal that is really a metal."]}, "run_times": {"this_property": ["Our DFT code, r²SCAN+U+rVV10 single point with density of states (56 atoms, 36 k-points, 162-point k-mesh for the density of states, spin-polarised): 30 min on 16 vCPUs (AMD EPYC)."]}}